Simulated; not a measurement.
{"formula": "Ca[B(OH)4]2", "space_group": "P-1", "property": "one free layer's structure and bands, and the energy to peel it off the crystal", "method": {"name": "r²SCAN+rVV10, with HSE06 for the gap that is marked so", "program": "dft", "known_error": "In our tests its exfoliation energies lay within the wide scatter of measurements for three crystals and 35% under the one measurement for a fourth, the gaps of 11 monolayers were on average a fifth narrower than tunnelling spectra give on a substrate (which itself narrows them), and the ionisation energies of three dichalcogenides were within 0.15 eV of the usual values on a substrate, so that with the narrow gaps their affinities came out 0.4 to 0.6 eV too large, while wide-gap BN's ionisation energy was 1.5 eV too small. Those tests were all without HSE06."}, "notes": ["The layers touch through hydrogen atoms and may be held by hydrogen bonds, which hold none of the crystals in our tests.", "The layer's values leave out spin–orbit coupling.", "The shortest contact between the crystal's layers is H–O.", "The layer was relaxed with about 14 Å of vacuum between its images, keeping its symmetry, and wasn't tested for distortions or unstable vibrations. Its cell is converged to about 0.3% by its stress, with any steps made between relaxations in fixed cells.", "The space group and the ground state are the bulk crystal's, as are the sizes of the errors in the later notes, though their warnings about the method hold for the layer too.", "The remaining notes are on the crystal's structure and ground state.", "The gap in r²SCAN+rVV10 is typically 20 to 30% too narrow, by our tests."], "caution": "Some of these results are doubtful; see the notes after them.", "values": {"exfoliation_energy_meV_per_Å2": 57.0, "exfoliation_energy_meV_per_atom": 70, "exfoliation_energy_without_relaxing_the_layer_meV_per_Å2": 71.7, "layer_band_gap_eV": 5.13, "layer_gap_is_direct": true, "layer_valence_top_at": "Γ", "layer_conduction_bottom_at": "Γ", "layer_band_gap_hse06_eV": 6.13, "layer_ionisation_energy_eV": 6.45, "layer_electron_affinity_eV": 1.32, "layer_magnetic_order": "none", "layer_thickness_between_outermost_nuclei_Å": 5.71, "layer_strain_when_freed_percent": {"least": -3.2, "greatest": 3.0}, "layer_spacing_in_the_crystal_Å": 6.07, "shortest_contact_between_layers_Å": 1.71}, "structure": {"free_layer": {"layer_group_in_its_standard_setting": "p-1", "cell": {"a": 5.531, "b": 8.395, "gamma": 93.31}, "columns": ["element", "x", "y", "height_Å"], "atoms": [["Ca", 0.7919, 0.285, -0.199], ["Ca", 0.2081, 0.715, 0.199], ["H", 0.871, 0.4586, -2.733], ["H", 0.3932, 0.9036, -2.682], ["H", 0.9245, 0.1118, -2.587], ["H", 0.9875, 0.7971, -2.388], ["H", 0.4703, 0.2689, -2.35], ["H", 0.4395, 0.655, -2.26], ["H", 0.3031, 0.3517, -0.614], ["H", 0.6915, 0.9501, -0.276], ["H", 0.3085, 0.0499, 0.276], ["H", 0.6969, 0.6483, 0.614], ["H", 0.5605, 0.345, 2.26], ["H", 0.5297, 0.7311, 2.35], ["H", 0.0125, 0.2029, 2.388], ["H", 0.0755, 0.8882, 2.587], ["H", 0.6068, 0.0964, 2.682], ["H", 0.129, 0.5414, 2.733], ["B", 0.2463, 0.078, -1.712], ["B", 0.7589, 0.619, -1.411], ["B", 0.2411, 0.381, 1.411], ["B", 0.7537, 0.922, 1.712], ["O", 0.2664, 0.975, -2.853], ["O", 0.7357, 0.4664, -2.14], ["O", 0.0203, 0.1635, -1.894], ["O", 0.9853, 0.7064, -1.794], ["O", 0.5399, 0.7086, -1.593], ["O", 0.4484, 0.2037, -1.561], ["O", 0.2518, 0.9856, -0.47], ["O", 0.215, 0.4216, -0.029], ["O", 0.785, 0.5784, 0.029], ["O", 0.7482, 0.0144, 0.47], ["O", 0.5516, 0.7963, 1.561], ["O", 0.4601, 0.2914, 1.593], ["O", 0.0147, 0.2936, 1.794], ["O", 0.9797, 0.8365, 1.894], ["O", 0.2643, 0.5336, 2.14], ["O", 0.7336, 0.025, 2.853]], "relaxed_in": "r²SCAN+rVV10"}, "bulk_crystal": {"cell": {"a": 5.599, "b": 7.79, "c": 7.701, "alpha": 64.79, "beta": 71.62, "gamma": 71.89}, "sites": [["Ca", "2i", 0.1733, 0.2408, 0.3069], ["H", "2i", -0.0681, 0.869, 1.0111], ["H", "2i", 0.1359, 0.7931, 0.2905], ["H", "2i", 0.1235, 0.3789, 0.7049], ["H", "2i", 0.3446, 0.4522, 0.4564], ["H", "2i", 0.195, 0.5909, 0.9647], ["H", "2i", 0.3647, 0.801, 0.578], ["H", "2i", 0.4449, 0.0635, 0.7891], ["H", "2i", 0.4347, 0.821, 0.0519], ["B", "2i", 0.1723, 0.9752, 0.7368], ["B", "2i", 0.3933, 0.4425, 0.7871], ["O", "2i", 0.0071, 0.1477, 0.1138], ["O", "2i", 0.0537, 0.1833, 0.6773], ["O", "2i", 0.1897, 0.4934, 0.6744], ["O", "2i", 0.2297, 0.9193, 0.5655], ["O", "2i", 0.2835, 0.4588, 0.9772], ["O", "2i", 0.4036, 0.9412, 0.8084], ["O", "2i", 0.4304, 0.42, 0.3378], ["O", "2i", 0.467, 0.7582, 0.1858]], "relaxed_in": "r²SCAN+rVV10", "starting_structure": "a calculated one from the Materials Project"}}, "ground_state": {"method": "r²SCAN+rVV10", "program": "dft", "energy_above_hull_meV_per_atom": 4, "magnetic_order": "none"}, "notes_on_the_results": {"notes": ["The layer changes its shape when it's freed, with atoms moving by up to 0.8 Å.", "Where the edges lie is less sure than the gap, since other valleys may come close.", "In HSE06, by the DFT code, at the same positions and without spin–orbit coupling, the layer's gap is 6.13 eV, direct or nearly so. The crystal's gap in HSE06 is 7.26 eV.", "The lowest empty level lies so near the vacuum's that it may be a diffuse state, which spreads out from the layer's faces. Its depth, and so the gap and the affinity, can depend much on the functional."]}, "run_times": {"this_property": ["r²SCAN+rVV10 single point, 17 runs (38 atoms): from 6 s to 22 s (both of those: 60 k-points) on 16 vCPUs (AMD EPYC), summing to 2.9 min.", "r²SCAN+rVV10 relaxation in a fixed cell, 12 runs (38 atoms): from 12 s (12 k-points, cell with vacuum, 6 steps) to 29 s (60 k-points, 12 steps) on 16 vCPUs (AMD EPYC), summing to 3.7 min.", "r²SCAN+rVV10 single point with band energies, 2 runs (38 atoms, 12 k-points, cell with vacuum): 19 s (bands at 14 k-points) and 29 s (bands at 56 k-points) on 16 vCPUs (AMD EPYC).", "HSE06 single point with band energies (38 atoms, 8 k-points, bands at 1 k-point, cell with vacuum): 21 s on 32 vCPUs (AMD EPYC).", "HSE06 single point with band energies (38 atoms, 24 k-points, bands at 2 k-points): 24 s on 16 vCPUs (AMD EPYC).", "Together these used 2.3 vCPU-hours."]}}